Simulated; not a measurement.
{"formula": "NaTlBr2", "space_group": "R-3m", "property": "electric field gradients and quadrupole couplings", "method": {"name": "r²SCAN+rVV10", "program": "dft", "known_error": "In our tests on 74 crystals, 83 quadrupole couplings of various elements lay typically 10% from the measured ones, and within 25% four times in five, though small ones can be far off."}, "notes": ["The gradients are for atoms at rest. Vzz is the tensor's principal value of largest size. A coupling is the size of eQVzz/h, for the isotope's tabulated quadrupole moment Q (Stone, IAEA, INDC(NDS)-0833, 2021).", "Spin–orbit coupling is left out, which can move the gradients at and beside Tl. In our tests it moved some heavy elements' by next to nothing, and Bi's in Bi₂Se₃ by over half.", "We haven't compared a gradient at Tl with measurement, so the known error doesn't cover it.", "The remaining notes are on the crystal's structure and ground state.", "Without spin–orbit coupling, the gap in r²SCAN+rVV10 of a halide of Tl or Pb is typically about 10% too narrow.", "With spin–orbit coupling a gap in r²SCAN+rVV10 is usually too narrow, so it needn't be nearer the real one than the gap without."], "values": {"sites": {"Na": {"Vzz_1e21_V_per_m2": 0.134, "asymmetry": 0.0, "isotope": "23Na", "quadrupole_coupling_size_MHz": 0.337, "highest_NQR_line_MHz": 0.169}, "Tl": {"Vzz_1e21_V_per_m2": -5.14, "asymmetry": 0.0}, "Br": {"Vzz_1e21_V_per_m2": 2.02, "asymmetry": 0.0, "Vzz_axis": "along c", "isotope": "79Br", "quadrupole_coupling_size_MHz": 15.1, "highest_NQR_line_MHz": 7.56}}}, "structure": {"cell": {"a": 4.321, "c": 22.625}, "sites": [["Na", "3a", 0, 0, 0], ["Tl", "3b", 0, 0, 0.5], ["Br", "6c", 0, 0, 0.2616]], "relaxed_in": "r²SCAN+rVV10", "starting_structure": "a calculated one from the Alexandria database"}, "ground_state": {"method": "r²SCAN+rVV10", "program": "dft", "energy_above_hull_meV_per_atom": 28, "magnetic_order": "none"}, "notes_on_the_results": {"notes": ["By Löwdin's projections, Br's p orbital along the axis of Vzz holds 1.83 electrons, and the two across it 1.86 each on average. These counts move charge from anions to cations, so they compare only between sites with like neighbours, and to about 0.03 electron. In our tests an imbalance of under 0.2 electron followed the gradient poorly."]}, "run_times": {"this_property": ["r²SCAN+rVV10 single point with electric field gradients (4 atoms, 392 k-points): 10 s on 4 vCPUs (Intel Xeon).", "r²SCAN+rVV10 single point (4 atoms, 392 k-points): 13 s on 4 vCPUs (Intel Xeon).", "Together these used 92 vCPU-seconds."]}}